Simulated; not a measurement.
{"case": "N in place of Si at the interface of Ti₅Si₃(10-11) on Si(001)", "method": "The results below are calculated by density functional theory, and not measured. Each follows the name of its functional. The learned potential PET-MAD relaxed 269 starting structures. From its lowest, undistorted sites, forms found in other regions and displacements of the best, r²SCAN in our DFT code (PAW, 500 eV, Gaussian smearing of 0.1 eV) relaxed 26 to 0.02 eV/Å on a shifted 3×3 k-mesh, and gave the listed sites' values on 6×6. The slab has a dipole correction. Its two ends are held, at the distance that PET-MAD's relaxation or else the clean cell gave, unless r²SCAN's stress across it was over 0.3 GPa and so reset that. HSE06, also in our DFT code, ran on the whole cell at r²SCAN's structures. Its value is its difference from r²SCAN on 4×4, added to r²SCAN's. Taking that on 3×3 instead moves the energies and shifts that are given by up to 0.02 eV. For 4 of HSE06's sites our DFT code warned that a state with a gap or unpaired electrons might lie lower, which wasn't pursued. Band edges are the bulk crystal's in the same functional, placed in the cell by the potential at its atoms. For the lower density, only each region's lowest site, and any undistorted rival of a distorted one, were relaxed again by r²SCAN in a wider cell, with spin where they had it and values on 3×3. The meshes leave a change of under about 0.03 eV between the densities unresolved. A site has spin only where a moment is given. Nothing has spin–orbit coupling.", "check_against_measurements": "This method failed its check against measurements: r²SCAN missed 14 segregation and partition energies at silicides and germanides by 0.46 eV (root mean square), against 0.28 eV for guessing zero, though nearly all of those rest on one study each and about half weren't at equilibrium. Its shifts at the lowest site missed 22 measured changes in the effective barrier, mostly at unknown densities of dopant, by 0.26 eV, against 0.29 eV for guessing no change, and had the right sign for only 11 of the 15 that were 0.1 eV or more. No measurement tested the segregation energy from the semiconductor's interior, which site is lowest, the barriers themselves, or any value in HSE06 or at the lower density.", "numerical_checks": "In 24 cases at contacts, r²SCAN single points in VASP came within 0.08 eV of our DFT code's for one segregation energy each and any shift, and a finer k-mesh moved those by up to 0.04 eV. A longer search found no lower site for that energy but for a form of Se in Si that only a dense sheet can take. A slab thinner by a fifth moved four dopants' energies at one contact by up to 0.07 eV from the semiconductor's interior and 0.13 eV from the metal's.", "limits": "This is one ordered interface at 0 K, with one dopant atom in each cell. It has no steps, dislocations, vacancies, clusters or second phases, which can dominate a real sample, and nothing tests whether so much of the dopant would dissolve.", "interface": "Calculated figures here are r²SCAN's, unless another method is named. Ti₅Si₃ (Mn₅Si₃ type, space group P6_3/mcm, with a = 7.45 and c = 5.11 Å before straining) is laid with its (10-11) face on Si(001), and its [1 0 −1 −2] direction along the semiconductor's [1 1 0]. The semiconductor has r²SCAN's own lattice, and the contact is strained to fit it, by −6.4% along that direction and +3.4% across it. That leaves it under a mean compression of 4.1 GPa, which a relaxed film lacks. That stress raises a dopant's energy inside the contact by about 0.13 eV for each 5 Å³ that it adds, and does the opposite for one that shrinks the crystal. This orientation was picked because it fits a small cell, and needn't be the one in which a real film grows. The Si ends in a plane of 4 Si. The next plane has 2 Si and 2 Ti, and the one over it 1 Si. At the interface, 3 Si and 1 Ti lie off the contact's own sites, and are counted with it. The bonds from the semiconductor to the contact, up to 1.2 times the sum of the covalent radii, are 17 Si–Ti of 2.58 to 3.21 Å and 6 Si–Si of 2.39 to 2.49 Å. The slab has 29 Å of the semiconductor under 17 Å of the contact. The contact's far face is held on the strained crystal's sites, and is bare. The clean slab is calculated without spin, though r²SCAN would give the contact moments of up to 0.5 μB an atom. Hydrogen closes every bond of the semiconductor's far face. The learned potential PET-MAD searched over where each crystal ends and how the two lie, with single atoms of Ti and Si added or removed, and r²SCAN relaxed 10 of its lowest structures. The lowest of those was taken. Short anneals with that potential then found no lower arrangement of the same atoms. The search may have missed a lower structure, and kept only abrupt ones, so any mixing or further reaction of the two crystals is left out. The structure wasn't compared with a measured one.", "definitions": "The segregation energy is that of the cell with N on the lowest site found at the interface, less that with it on the lowest found in one side's interior, both in place of Si. It is negative where the dopant prefers the interface, which reaches from about 3.8 Å under the boundary to 3.6 Å over it. The boundary is the height at which Si, below, meets Ti₅Si₃. The energies in sites count from that lowest site at the interface. Every cell is neutral and has one dopant, so in an interior too the dopants form a sheet. Its carriers can pass to the other side, 1 to 2 nm away, so that reference isn't a bulk crystal's at a set Fermi level. The shift is the doped cell's barrier for electrons less the clean cell's, from the electrostatic potential at the deep atoms of each side, so that it includes any band bending in the first 1 to 2 nm. The barrier for holes changes by as much the other way. A barrier lies between the Fermi level and a band edge of bulk Si, and is negative where the Fermi level is in that band. N was also tried in place of Ti or as an interstitial, with DFT only where the potential put that near the lowest. Sites that replace different atoms are compared at the chemical potentials that the crystals Si and Ti₅Si₃ set.", "warnings": ["Some of these results are doubtful; see the notes after them."], "dopant_density_in_1e14_per_cm2": 1.69, "segregation_energy_eV": {"from the interior of Si": {"r2SCAN": -4.53, "HSE06": -4.57}, "from the interior of Ti₅Si₃": {"r2SCAN": -3.57, "HSE06": -3.83}}, "electron_barrier_shift_eV": {"r2SCAN": -0.01, "HSE06": 0.01}, "lowest_site_at_the_interface": {"relaxed_in": "r2SCAN", "place": "the interface", "sort": "in place of Si", "height_over_the_boundary_A": 3.9, "neighbours": "6 Ti at 2.02 to 2.20 Å", "replaces_atom": 101, "moved_off_that_site_A": 3.0, "largest_move_of_another_atom_A": 0.6}, "partition_energy_eV": {"inside Ti₅Si₃ less inside Si": {"r2SCAN": -0.96, "HSE06": -0.75}}, "barriers_eV": {"r2SCAN": {"clean": {"for electrons": 0.11, "for holes": 0.67}, "doped": {"for electrons": 0.1, "for holes": 0.68}}, "HSE06": {"clean": {"for electrons": 0.19, "for holes": 0.96}, "doped": {"for electrons": 0.2, "for holes": 0.95}}}, "at_a_lower_density_in_r2SCAN": {"dopant_density_in_1e14_per_cm2": 0.56, "segregation_energy_eV": {"from the interior of Si": -4.66, "from the interior of Ti₅Si₃": -3.54}, "electron_barrier_shift_eV": 0.01, "neighbours_at_the_interface": "6 Ti at 2.01 to 2.22 Å"}, "over_all_sorts_of_site_in_r2SCAN": {"lowest_sort": {"at the interface": "in place of Si", "inside Si": "as an interstitial", "inside Ti₅Si₃": "as an interstitial"}, "segregation_energy_eV": {"from the interior of Si": -4.49, "from the interior of Ti₅Si₃": 0.74}, "electron_barrier_shift_eV": -0.01}, "sites": [{"relaxed_in": "r2SCAN", "place": "the interior of Si", "sort": "as an interstitial", "height_over_the_boundary_A": -15.4, "neighbours": "3 Si at 1.72 to 1.77 Å", "largest_move_of_another_atom_A": 0.7, "counts_as_the_interface": false, "energy_eV": {"r2SCAN": 4.49}, "raises_the_upper_ends_levels_against_the_lowers_by_eV": {"r2SCAN": -0.16}}, {"relaxed_in": "r2SCAN", "place": "the interior of Si", "sort": "in place of Si", "height_over_the_boundary_A": -15.3, "neighbours": "4 Si at 1.97 to 2.08 Å", "replaces_atom": 43, "counts_as_the_interface": false, "energy_eV": {"r2SCAN": 4.61}, "raises_the_upper_ends_levels_against_the_lowers_by_eV": {"r2SCAN": -0.13}}, {"relaxed_in": "r2SCAN", "place": "the interior of Si", "sort": "in place of Si", "height_over_the_boundary_A": -15.1, "neighbours": "3 Si at 1.84 to 1.86 Å", "replaces_atom": 43, "moved_off_that_site_A": 0.5, "counts_as_the_interface": false, "energy_eV": {"r2SCAN": 4.53, "HSE06": 4.57}, "raises_the_upper_ends_levels_against_the_lowers_by_eV": {"r2SCAN": -0.31}}, {"relaxed_in": "r2SCAN", "place": "the seventh atomic layer of Si", "sort": "in place of Si", "height_over_the_boundary_A": -8.9, "neighbours": "3 Si at 1.82 to 1.86 Å", "replaces_atom": 75, "moved_off_that_site_A": 0.5, "counts_as_the_interface": false, "energy_eV": {"r2SCAN": 4.46}, "raises_the_upper_ends_levels_against_the_lowers_by_eV": {"r2SCAN": -0.3}}, {"relaxed_in": "r2SCAN", "place": "the third atomic layer of Si", "sort": "in place of Si", "height_over_the_boundary_A": -3.6, "neighbours": "3 Si at 1.80 to 1.82 Å", "replaces_atom": 89, "moved_off_that_site_A": 0.5, "largest_move_of_another_atom_A": 0.7, "counts_as_the_interface": true, "energy_eV": {"r2SCAN": 3.2, "HSE06": 3.07}, "electron_barrier_shift_eV": {"r2SCAN": -0.07, "HSE06": -0.09}}, {"relaxed_in": "r2SCAN", "place": "the first atomic layer of Si", "sort": "in place of Si", "height_over_the_boundary_A": -1.1, "neighbours": "3 Si at 1.75 to 1.78 Å", "replaces_atom": 97, "moved_off_that_site_A": 1.0, "largest_move_of_another_atom_A": 0.7, "counts_as_the_interface": true, "energy_eV": {"r2SCAN": 2.26}, "electron_barrier_shift_eV": {"r2SCAN": 0.12}}, {"relaxed_in": "r2SCAN", "place": "the third atomic layer of Ti₅Si₃", "sort": "in place of Si", "height_over_the_boundary_A": 2.3, "neighbours": "1 Si at 1.81 Å and 4 Ti at 1.93 to 2.60 Å", "replaces_atom": 101, "moved_off_that_site_A": 1.2, "counts_as_the_interface": true, "energy_eV": {"r2SCAN": 2.23}, "electron_barrier_shift_eV": {"r2SCAN": -0.02}}, {"relaxed_in": "r2SCAN", "place": "the interface", "sort": "in place of Si", "height_over_the_boundary_A": 3.9, "neighbours": "6 Ti at 2.02 to 2.20 Å", "replaces_atom": 101, "moved_off_that_site_A": 3.0, "largest_move_of_another_atom_A": 0.6, "counts_as_the_interface": true, "energy_eV": {"r2SCAN": 0.0, "HSE06": 0.0}, "electron_barrier_shift_eV": {"r2SCAN": -0.01, "HSE06": 0.01}}, {"relaxed_in": "r2SCAN", "place": "the interior of Ti₅Si₃", "sort": "as an interstitial", "height_over_the_boundary_A": 7.9, "neighbours": "6 Ti at 2.03 to 2.23 Å", "counts_as_the_interface": false, "energy_eV": {"r2SCAN": -0.72}}, {"relaxed_in": "r2SCAN", "place": "the interior of Ti₅Si₃", "sort": "in place of Si", "height_over_the_boundary_A": 9.0, "neighbours": "4 Ti at 2.00 to 2.39 Å", "replaces_atom": 133, "moved_off_that_site_A": 0.7, "counts_as_the_interface": false, "energy_eV": {"r2SCAN": 3.57, "HSE06": 3.83}}, {"relaxed_in": "r2SCAN", "place": "the interior of Ti₅Si₃", "sort": "as an interstitial", "height_over_the_boundary_A": 10.0, "neighbours": "6 Ti at 2.04 to 2.23 Å", "counts_as_the_interface": false, "energy_eV": {"r2SCAN": -0.74}}], "change_in_an_electrons_potential_energy": {"about": "In r²SCAN, with the dopant on that lowest site: the median over the other atoms in slices of 4 Å, against the deep atoms of Si.", "height_over_the_boundary_A": [-29, -26, -22, -18, -14, -10, -6, -2, 2, 6, 10, 14, 17], "eV": [0.0, 0.0, 0.0, 0.0, 0.0, 0.0, 0.0, -0.01, 0.04, 0.0, 0.01, 0.01, 0.01]}, "structures": {"about": "Cartesian positions in Å, both relaxed in r²SCAN. The doped one has the lowest site at the interface, and began from PET-MAD's relaxed structure. Atoms count from 1.", "cell": [[-7.6993, 0.0, 0.0], [-3.8496, -7.6993, 0.0], [0.0, 0.0, 60.6858]], "boundary_z": 36.78, "held_atoms": [1, 2, 9, 10, 17, 18, 25, 26, 33, 34, 35, 36, 37, 38, 39, 40, 152, 154, 155, 156, 158, 159, 161, 163, 165, 166], "clean": ["Si -7.370 -7.690 7.873", "Si -7.718 -5.765 9.159", "Si -1.939 -1.915 10.518", "Si -5.753 -7.689 11.878", "Si -7.678 -3.839 13.238", "Si -7.681 -1.914 14.599", "Si -5.756 -5.763 15.960", "Si -5.756 -3.838 17.322", "Si -11.220 -7.690 7.873", "Si -3.869 -5.765 9.159", "Si -5.789 -1.915 10.518", "Si -9.603 -7.689 11.878", "Si -3.828 -3.839 13.238", "Si -3.831 -1.914 14.599", "Si -9.606 -5.763 15.961", "Si -9.606 -3.838 17.322", "Si -3.521 -3.840 7.874", "Si -3.868 -1.915 9.159", "Si -9.639 -5.764 10.518", "Si -9.603 -3.839 11.878", "Si -7.678 -7.688 13.239", "Si -7.681 -5.763 14.599", "Si -1.906 -1.913 15.960", "Si -5.756 -7.688 17.321", "Si -7.371 -3.841 7.873", "Si -7.718 -1.916 9.159", "Si -5.789 -5.764 10.518", "Si -5.753 -3.839 11.878", "Si -11.527 -7.688 13.239", "Si -3.831 -5.763 14.599", "Si -5.756 -1.914 15.960", "Si -9.606 -7.688 17.321", "H -5.897 -7.689 7.670", "H -7.937 -7.690 6.500", "H -9.746 -7.690 7.671", "H -4.087 -7.690 6.500", "H -4.086 -3.840 6.500", "H -2.047 -3.840 7.672", "H -7.940 -3.840 6.501", "H -5.898 -3.841 7.667", "Si -11.531 -7.687 18.682", "Si -3.832 -5.763 20.044", "Si -5.756 -1.911 21.406", "Si -9.607 -7.686 22.770", "Si -3.833 -3.837 24.127", "Si -3.832 -1.915 25.490", "Si -9.604 -5.758 26.847", "Si -9.605 -3.844 28.222", "Si -3.832 0.004 29.569", "Si -7.681 -7.687 18.682", "Si -7.682 -5.763 20.044", "Si -1.907 -1.912 21.405", "Si -5.757 -7.686 22.766", "Si -7.681 -3.836 24.124", "Si -7.684 -1.913 25.487", "Si -5.759 -5.756 26.855", "Si -5.761 -3.826 28.216", "Si -11.532 -7.679 29.554", "Si -7.681 -3.837 18.683", "Si -7.681 -1.912 20.044", "Si -5.757 -5.762 21.404", "Si -5.757 -3.837 22.764", "Si -11.534 -7.685 24.130", "Si -3.834 -5.759 25.492", "Si -5.760 -1.909 26.847", "Si -9.603 -7.681 28.204", "Si -3.837 -3.831 29.579", "Si -3.831 -3.837 18.683", "Si -3.832 -1.912 20.044", "Si -9.606 -5.763 21.406", "Si -9.607 -3.837 22.765", "Si -7.680 -7.686 24.131", "Si -7.680 -5.757 25.487", "Si -1.907 -1.920 26.852", "Si -5.761 -7.692 28.203", "Si -7.680 -3.838 29.588", "Si -7.665 -5.782 30.936", "Si -1.887 -1.881 32.311", "Si -5.769 -7.688 33.749", "Si -7.726 -3.942 35.062", "Si -5.734 -5.123 37.230", "Si -3.861 -5.765 30.925", "Si -5.767 -1.954 32.287", "Si -9.619 -7.684 33.563", "Si -3.773 -3.798 34.903", "Si -3.862 -1.908 36.315", "Si -3.823 -1.909 30.950", "Si -9.620 -5.745 32.238", "Si -9.561 -3.831 33.591", "Si -7.807 -7.612 35.041", "Si -7.991 -5.769 36.622", "Si -1.600 -2.732 38.166", "Si -7.683 -1.887 30.923", "Si -5.757 -5.772 32.342", "Si -5.783 -3.856 33.695", "Si -11.439 -7.677 35.043", "Si -3.586 -5.655 36.329", "Si -5.710 -2.749 37.580", "Ti -5.923 -0.002 37.319", "Ti -9.838 -5.204 38.620", "Si -4.280 -6.632 38.507", "Ti -6.950 -1.699 39.650", "Ti -6.977 -6.441 39.065", "Ti -3.228 -0.216 41.401", "Ti -7.066 -3.207 42.007", "Ti -2.264 -3.077 40.800", "Ti -5.111 -4.234 39.651", "Ti -6.117 -0.516 42.637", "Ti -3.976 -6.638 40.978", "Ti -8.840 -5.607 41.675", "Ti -3.879 -1.599 38.871", "Si -0.881 -1.214 42.049", "Si -7.761 -4.123 39.729", "Si -4.737 -2.297 41.264", "Si -1.609 -0.748 39.568", "Si -6.208 -5.552 41.608", "Si -9.262 -7.418 39.976", "Ti -3.197 -1.780 43.369", "Ti -4.127 -4.504 42.767", "Si -9.357 -3.813 43.352", "Ti -1.945 -0.217 36.853", "Si -7.708 -2.027 36.468", "Ti -7.048 -4.778 44.050", "Ti -3.245 -3.266 45.381", "Ti -7.099 -6.269 46.092", "Ti -10.037 -6.040 44.738", "Ti -5.265 -7.104 43.707", "Ti -7.967 -1.995 44.687", "Ti -5.052 -0.915 45.738", "Si -8.615 -4.232 46.104", "Si -7.943 -7.121 43.739", "Si -4.775 -5.297 45.359", "Si -2.352 -0.915 45.738", "Si -5.540 -2.733 44.109", "Ti -6.177 -3.502 46.712", "Ti -3.204 -0.066 48.112", "Ti -3.201 -4.760 47.406", "Ti -3.249 -6.252 49.436", "Ti -3.257 -1.567 50.138", "Ti -6.177 -1.327 48.790", "Ti -1.412 -2.411 47.751", "Ti -6.168 -6.483 50.765", "Ti -7.968 -5.000 48.722", "Ti -5.061 -3.911 49.795", "Ti -4.130 -7.517 46.783", "Si -8.611 -7.218 50.159", "Si -4.097 -2.416 47.760", "Si -0.926 -0.597 49.405", "Si -9.385 -6.795 47.373", "Si -2.343 -3.908 49.772", "Si -5.530 -5.725 48.144", "Ti -3.197 -3.067 52.125", "Ti -7.042 -0.075 51.419", "Ti -7.083 -1.555 53.446", "Ti -3.233 -4.564 54.147", "Ti -6.163 -4.317 52.818", "Ti -9.083 -5.424 51.832", "Ti -4.117 -0.304 52.753", "Ti -5.032 -6.909 53.796", "Ti -7.941 -2.830 50.830", "Si -4.757 -2.530 54.186", "Si -4.082 -5.433 51.849", "Si -8.607 -3.589 53.407", "Si -5.518 -2.109 51.457", "Si -10.039 -6.909 53.796", "Si -1.673 -1.033 52.164"], "doped": ["Si -7.370 -7.690 8.045", "Si -7.718 -5.765 9.331", "Si -1.939 -1.928 10.690", "Si -5.750 -7.706 12.048", "Si -7.675 -3.867 13.408", "Si -7.676 -1.945 14.768", "Si -5.751 -5.805 16.129", "Si -5.749 -3.884 17.489", "Si -11.220 -7.690 8.045", "Si -3.869 -5.765 9.331", "Si -5.788 -1.928 10.689", "Si -9.600 -7.706 12.048", "Si -3.825 -3.867 13.408", "Si -3.826 -1.945 14.768", "Si -9.600 -5.805 16.129", "Si -9.599 -3.884 17.489", "Si -3.521 -3.840 8.046", "Si -3.868 -1.915 9.331", "Si -9.638 -5.778 10.689", "Si -9.600 -3.857 12.048", "Si -7.675 -7.716 13.408", "Si -7.676 -5.795 14.768", "Si -1.901 -1.956 16.129", "Si -5.749 -7.734 17.489", "Si -7.371 -3.841 8.045", "Si -7.718 -1.916 9.331", "Si -5.789 -5.778 10.690", "Si -5.750 -3.856 12.048", "Si -11.524 -7.716 13.408", "Si -3.826 -5.795 14.768", "Si -5.751 -1.956 16.129", "Si -9.599 -7.734 17.489", "H -5.897 -7.689 7.842", "H -7.937 -7.690 6.672", "H -9.746 -7.690 7.843", "H -4.087 -7.690 6.672", "H -4.086 -3.840 6.672", "H -2.047 -3.840 7.844", "H -7.940 -3.840 6.673", "H -5.898 -3.841 7.839", "Si -11.523 -7.744 18.849", "Si -3.822 -5.823 20.210", "Si -5.747 -1.983 21.571", "Si -9.596 -7.761 22.933", "Si -3.821 -3.923 24.291", "Si -3.819 -2.003 25.653", "Si -9.590 -5.860 27.011", "Si -9.591 -3.946 28.379", "Si -3.810 -0.110 29.731", "Si -7.674 -7.744 18.849", "Si -7.673 -5.823 20.210", "Si -1.897 -1.983 21.571", "Si -5.746 -7.761 22.930", "Si -7.669 -3.922 24.289", "Si -7.670 -2.001 25.649", "Si -5.744 -5.858 27.017", "Si -5.748 -3.930 28.373", "Si -11.513 -7.794 29.724", "Si -7.674 -3.894 18.850", "Si -7.672 -1.973 20.210", "Si -5.747 -5.833 21.569", "Si -5.745 -3.912 22.929", "Si -11.522 -7.770 24.293", "Si -3.820 -5.849 25.655", "Si -5.746 -2.007 27.009", "Si -9.586 -7.785 28.370", "Si -3.824 -3.943 29.731", "Si -3.824 -3.894 18.850", "Si -3.823 -1.973 20.210", "Si -9.597 -5.834 21.571", "Si -9.595 -3.912 22.931", "Si -7.669 -7.772 24.293", "Si -7.666 -5.848 25.651", "Si -1.892 -2.018 27.013", "Si -5.740 -7.795 28.367", "Si -7.666 -3.951 29.746", "Si -7.647 -5.897 31.093", "Si -1.872 -2.026 32.471", "Si -5.749 -7.821 33.878", "Si -7.661 -4.022 35.241", "Si -5.275 -5.431 37.803", "Si -3.842 -5.873 31.083", "Si -5.737 -2.086 32.448", "Si -9.621 -7.809 33.707", "Si -3.727 -3.994 35.086", "Si -3.824 -2.033 36.403", "Si -3.802 -2.030 31.105", "Si -9.600 -5.863 32.395", "Si -9.514 -3.968 33.773", "Si -7.783 -7.709 35.132", "Si -7.872 -5.849 36.752", "Si -1.665 -2.769 38.199", "Si -7.662 -2.012 31.091", "Si -5.740 -5.890 32.495", "Si -5.733 -3.984 33.864", "Si -11.444 -7.863 35.197", "Si -3.478 -5.893 36.465", "Si -5.646 -2.978 37.653", "Ti -5.648 -0.117 37.305", "Ti -10.041 -5.179 38.796", "N -3.210 -4.864 40.739", "Ti -7.029 -1.727 39.557", "Ti -7.148 -6.470 39.142", "Ti -3.263 -0.179 41.408", "Ti -7.099 -3.181 42.010", "Ti -2.335 -3.029 40.808", "Ti -5.050 -4.132 39.885", "Ti -6.208 -0.430 42.686", "Ti -4.089 -6.687 40.734", "Ti -9.041 -5.584 41.655", "Ti -3.938 -1.609 38.930", "Si -0.918 -1.184 42.019", "Si -7.797 -4.128 39.762", "Si -4.826 -2.154 41.349", "Si -1.670 -0.713 39.508", "Si -6.308 -5.548 41.643", "Si -9.338 -7.505 39.989", "Ti -3.188 -1.744 43.379", "Ti -4.096 -4.522 42.679", "Si -9.349 -3.772 43.398", "Ti -2.009 -0.178 36.948", "Si -7.632 -2.115 36.663", "Ti -7.040 -4.751 44.059", "Ti -3.256 -3.230 45.398", "Ti -7.100 -6.240 46.094", "Ti -10.026 -5.996 44.781", "Ti -5.249 -7.069 43.674", "Ti -7.958 -1.959 44.685", "Ti -5.045 -0.902 45.739", "Si -8.611 -4.193 46.099", "Si -7.961 -7.087 43.735", "Si -4.772 -5.271 45.338", "Si -2.348 -0.878 45.727", "Si -5.530 -2.706 44.077", "Ti -6.172 -3.484 46.711", "Ti -3.200 -0.053 48.109", "Ti -3.198 -4.747 47.402", "Ti -3.247 -6.240 49.437", "Ti -3.258 -1.556 50.142", "Ti -6.180 -1.315 48.795", "Ti -1.415 -2.389 47.749", "Ti -6.170 -6.477 50.764", "Ti -7.966 -4.985 48.724", "Ti -5.057 -3.902 49.798", "Ti -4.126 -7.495 46.783", "Si -8.610 -7.208 50.156", "Si -4.101 -2.403 47.770", "Si -0.926 -0.583 49.406", "Si -9.382 -6.786 47.382", "Si -2.342 -3.894 49.769", "Si -5.529 -5.711 48.147", "Ti -3.197 -3.067 52.125", "Ti -7.040 -0.072 51.419", "Ti -7.083 -1.555 53.446", "Ti -3.233 -4.564 54.147", "Ti -6.163 -4.317 52.818", "Ti -9.084 -5.418 51.831", "Ti -4.117 -0.304 52.753", "Ti -5.032 -6.909 53.796", "Ti -7.941 -2.822 50.828", "Si -4.757 -2.530 54.186", "Si -4.083 -5.432 51.851", "Si -8.607 -3.589 53.407", "Si -5.518 -2.105 51.459", "Si -10.039 -6.909 53.796", "Si -1.673 -1.033 52.164"]}, "notes_on_the_results": {"warnings": ["On some of the other sites r²SCAN's Fermi level reaches a band edge, which limits their shifts.", "In r²SCAN the fit leaves Ti₅Si₃ under a mean pressure of 4.1 GPa, which can move a misfitting dopant's energy there by tenths of an eV from a relaxed film's.", "Inside Ti₅Si₃, r²SCAN puts N 4.31 eV lower as an interstitial, so the main value from there isn't counted from its lowest site.", "In r²SCAN N lies lower inside Ti₅Si₃ than on any site that was found at the interface.", "With spin, a site in the seventh atomic layer of Si kept a moment, but the metal turned magnetic too. It is given without spin, and so lies somewhat too high.", "With spin, a site in the interior of Si kept a moment, but the metal turned magnetic too. It is given without spin, and so lies somewhat too high."]}, "run_times": ["r²SCAN relaxation in our DFT code, 42 runs (166 to 167 atoms): 236 to 691 s each on 16 vCPUs (AMD EPYC).", "search of the dopant's sites with the learned potential PET-MAD (166 atoms): 1,048 s on 16 vCPUs (AMD EPYC).", "r²SCAN single point in our DFT code, 27 runs (2 to 167 atoms): 3 to 812 s each on 16 vCPUs (AMD EPYC).", "r²SCAN single point in our DFT code (167 atoms): 10,228 s on 16 vCPUs (AMD EPYC).", "HSE06 single point in our DFT code, 5 runs (166 atoms): 449 to 685 s each on 60 vCPUs (AMD EPYC, Intel Xeon).", "HSE06 single point in our DFT code, 5 runs (166 atoms): 415 to 530 s each on 32 vCPUs (AMD EPYC).", "r²SCAN relaxation in our DFT code, 4 runs (498 atoms): 756 to 2,146 s each on 32 vCPUs (AMD EPYC).", "r²SCAN single point in our DFT code, 5 runs (498 atoms): 583 to 1,318 s each on 60 vCPUs (Intel Xeon).", "run in our DFT code that needed a larger machine (498 atoms): 993 s on 32 vCPUs (AMD EPYC).", "r²SCAN relaxation in our DFT code (498 atoms): 771 s on 60 vCPUs (Intel Xeon).", "r²SCAN band edges of a bulk crystal in our DFT code, 2 runs (2 atoms): 5 s each on 16 vCPUs (AMD EPYC).", "HSE06 band edges of a bulk crystal in our DFT code (2 atoms): 7 s on 16 vCPUs (AMD EPYC)."]}